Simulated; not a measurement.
{"formula": "NbWB3", "space_group": "Cmcm", "property": "optical response and colour of a metal", "method": {"name": "r²SCAN", "program": "dft", "known_error": "In our tests on 21 metals, its reflectance near 633 nm missed the measured one by 4 percentage points in the median, but by 19 to 28 in copper, TiN and AuAl₂, and in an earlier test by 38 in VN."}, "notes": ["The spectrum is that of independent particles, without local fields or spin–orbit coupling. The free electrons' damping isn't calculated, but taken as 0.1 eV. The transitions between bands are smeared by 0.1 eV, and their lifetimes, which would smooth peaks and dips, are left out.", "A reflectance is a flat surface's at normal incidence, and the colour is that of its mirror reflection in daylight. They and ε are means over polarisations. The film is free-standing and has that mean ε, and the sunlight is AM1.5G. The sphere is far smaller than the wavelength, and a value for a range is a mean over photon energy.", "The lowest plasmon is taken as the first energy at which ε₁ rises through zero with an ε₂ under 2, or under 5 if that zero is sharp."], "values": {"unscreened_plasma_energy_of_free_electrons_eV": 5.75, "least_unscreened_plasma_energy_over_polarisations_eV": 4.01, "polarisation_of_plasmon_and_onset": "along c", "lowest_plasmon_eV": null, "interband_onset_eV": null, "reflectance_percent": {"450 nm": 56, "550 nm": 66, "633 nm": 69, "650 nm": 70}, "permittivity_at_633_nm": {"ε1": -15, "ε2": 25}, "interband_ε2": {"0.5 eV": 76, "0.75 eV": 73, "1 eV": 63, "1.25 eV": 57, "1.5 eV": 39, "2 eV": 23, "3 eV": 12, "5 eV": 11}, "plasmonic_quality_−ε1/ε2_at_633_nm": 0.6, "colour_CIELAB": {"L*": 85, "a*": -1, "b*": 8, "C*": 8}, "sunlight_absorbed_by_an_opaque_piece_percent": 31, "daylight_through_a_10_nm_film_percent": 20, "width_of_hyperbolic_range_eV": 0.0, "absorption_of_a_small_sphere_in_water_um2_per_um3": {"400 to 700 nm": 16, "700 to 1350 nm": 2.8}, "mean_interband_ε2_from_800_to_2500_nm": 62}, "structure": {"cell": {"a": 3.247, "b": 19.192, "c": 3.101}, "sites": [["Nb", "4c", 0, 0.0713, 0.25], ["W", "4c", 0, 0.7976, 0.25], ["B", "4c", 0, 0.3819, 0.25], ["B", "4c", 0, 0.4768, 0.25], ["B", "4c", 0, 0.6701, 0.25]], "relaxed_in": "r²SCAN", "starting_structure": "a calculated one, made by putting other elements into a structure from the Materials Project or the Crystallography Open Database and relaxing it with the learned potential PET-OMat"}, "ground_state": {"method": "r²SCAN", "program": "dft", "energy_above_hull_meV_per_atom": 0, "magnetic_order": "none"}, "notes_on_the_results": {"notes": ["The free electrons' plasma energy is 5.75 eV (6.2 along a, 4.0 along b and 6.7 along c). The plasmon is given for light polarised along c, where the crystal conducts best. That polarisation's ε₁ first rises through zero at 3.75 eV, but with an ε₂ of 8.8 that is too damped to count as a plasmon. That polarisation has no plasmon up to 24 eV.", "Up to 8 eV, the mean ε₂ of the transitions between bands has a local peak of 12 at 5.4 eV. For light polarised along c, the ε₂ of the transitions between bands is already over 1 at 0.3 eV, the lowest energy that is looked at, so no onset is given.", "At 633 nm, depending on the polarisation, it reflects 66% along a, 76% along b and 66% along c, a contrast of 9 points by the unrounded values.", "The absorption of a small sphere of it in water has no strong, clear peak between 0.5 and 5 eV, but rises to 36 μm² per μm³ by 5 eV. The sphere's plasmon needs ε₁ near −3.5 and a small ε₂.", "From 5.49 eV to 7.42 eV, ε₁ is negative for one polarisation and positive for another, and that is the widest of several such stretches. But to count as hyperbolic it has to be larger in size than ε₂ in both, and no such range is 0.05 eV wide. Within that stretch it comes nearest at 6.42 eV, where ε is −2.5 + 10i along a, 0.06 + 9.5i along b and 2.8 + 12i along c."]}, "run_times": {"this_property": ["r²SCAN single point with independent-particle optics (10 atoms, 630 k-points, 315-point k-mesh for the optics, 92 bands, k·p interpolation between the k-points): 80 s on 4 vCPUs (AMD EPYC)."]}}